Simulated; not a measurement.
{"title": "Ligand's removal by adsorbed hydrogen, on bare Rh(111): first CH₄ dissociates at a bond to H; and in this step the two parts join again and leave", "sort": "ligand's removal by adsorbed hydrogen", "process": "Steps of this sort occur in the reducing step of a metal's deposition. These molecules and this surface are one of many combinations that were calculated for comparison, and need not be a working process.", "equation": "Me* + H* → CH₄", "notation": "A star marks what is bound to the surface.", "surface": "bare Rh(111), carrying the product of CH₄ → Me* + H*", "molecules": ["CH₄, methane"], "series": [{"series": "on several surfaces: first CH₄ dissociates at a bond to H; and in this step the two parts join again and leave", "what_changes": "the surface", "here": "bare Rh(111)"}, {"series": "on bare Rh(111): first HL dissociates at a bond to H; and in this step the two parts join again and leave", "what_changes": "the ligand L", "here": "Me"}], "method": {"slab": "The slab was cut from the bulk crystal, with 4 atomic layers. The lowest 2 are held at the bulk's places. The cell has r²SCAN+rVV10's own lattice constants. For this record DFT relaxed all but the 32 held atoms of the slab's 69 (Rh₆₄CH₄), in a periodic cell of 10.71 by 10.71 Å at 120° (0.99 nm²) that is 22.5 Å high.", "dft": "Plane-wave PAW DFT in our DFT code, with a cutoff of 510 eV (around which the plane waves fade out), a 3×3 mesh of k-points centred on Γ, Gaussian smearing of 0.2 eV and a dipole correction. Each gas is one molecule in a box, at the same cutoff. Structures were converged on r²SCAN+rVV10's own forces, to 0.03 eV/Å unless a doubt says otherwise, by our optimiser, in which a learned potential only chooses the next point. Each energy is then a single point with a search for lower electronic states, magnetic ones included. That search keeps the metal's magnetic order.", "search": "Paths were searched with the potential PET-MAD (PET-MAD-S 1.6, learned from r²SCAN without spin), with D3(BJ) added. From 1 choice of reacting atoms it relaxed 193 poses with the bonds half made, tried to climb from 5 of them to saddles, and drove the bonds from 20 other starts, and found 24 paths, repeats included. A second learned potential made 127 further searches for saddles. The path that is given began as the second potential's proposal. 4 of the lowest paths were then tried in DFT. The record gives one that runs downhill from the gas if there is one, and otherwise the lowest, preferring those without side reactions. Each saddle has a negative curvature in DFT, and was followed down on both sides. A lower path, or another reaction altogether, may exist.", "zero_point_terms": "They are harmonic, from the vibrations of 10 atoms at and around the reacting bonds, with all the others held. Each is for r²SCAN+rVV10's own states, and needn't suit a method whose value is between others."}, "known_errors": ["Too few measurements were found to check this sort of step. Against the barrier to H₂'s desorption from Cu(111), derived from experiments, r²SCAN+rVV10 was 0.10 eV too high (11% of its size). On the same structures the error was 0.01 eV (1%) in rev-vdW-DF2, 0.01 eV (1%) in RPBE.", "In 97 random steps of this kind, searched with one potential, a second search with twice the tries found a path more than 0.1 eV lower, or one with no barrier, in 16, where barriers averaged 0.9 eV. Three slower ones hadn't ended, and neither search can find a mechanism that wasn't among its routes.", "On our structures, mostly of non-metals, VASP's single points repeated 133 of r²SCAN+rVV10's barriers to 0.008 eV on average (1% of their mean size), and 159 reaction energies to 0.012 eV (1%). A finer k-mesh moved such values by under 0.01 eV on average (under 1%), and by 0.17 eV at most.", "Energies are electronic ones, extrapolated to no smearing, with no zero-point, thermal or entropy terms and no spin–orbit coupling. They hold for this slab and coverage, and the slab's size wasn't varied for this case."], "doubts": ["Some of these results are doubtful; see the notes after them."], "reacting_bonds": {"site_and_mechanism": "from neighbouring sites", "bonds_to_form": ["H66–C65"], "bonds_free_to_break_or_stay": ["H66–Rh55", "H66–Rh56", "H66–Rh60", "C65–Rh51", "C65–Rh52", "C65–Rh56"]}, "outcome": "One saddle was found on the path.", "values": [{"quantity": "barrier", "definition": "The energy of the saddle less that of the surface before the step.", "eV": {"r²SCAN+rVV10": 0.64, "rev-vdW-DF2": 0.54, "RPBE": 0.38}, "agreement": "The slab's 2 methods with dispersion span 0.10 eV, or 16% of r²SCAN+rVV10's value.", "zero_point_term_to_add_eV": {"r²SCAN+rVV10": 0.0}}, {"quantity": "reverse barrier", "definition": "The energy of the saddle less that of the path's end.", "eV": {"r²SCAN+rVV10": 0.61, "rev-vdW-DF2": 0.62, "RPBE": 0.86}, "agreement": "The slab's 2 methods with dispersion span 0.01 eV, or 2% of r²SCAN+rVV10's value.", "zero_point_term_to_add_eV": {"r²SCAN+rVV10": -0.14}}, {"quantity": "reaction energy", "definition": "The energy of the products apart less that of the surface before the step. It's negative where the step releases energy. The surface after was relaxed from this path's end, and may not be in its lowest form.", "eV": {"r²SCAN+rVV10": 0.25, "rev-vdW-DF2": 0.06, "RPBE": -0.67}, "agreement": "The slab's 2 methods with dispersion agree on the sign, and span 0.19 eV, or 76% of r²SCAN+rVV10's value. RPBE, without dispersion, has the opposite sign to r²SCAN+rVV10.", "zero_point_term_to_add_eV": {"r²SCAN+rVV10": 0.12}}, {"quantity": "reaction energy before anything leaves", "definition": "The energy of the path's end less that of the surface before the step.", "eV": {"r²SCAN+rVV10": 0.03, "rev-vdW-DF2": -0.07, "RPBE": -0.48}, "agreement": "The slab's 2 methods with dispersion lie on both sides of zero, and span 0.10 eV.", "zero_point_term_to_add_eV": {"r²SCAN+rVV10": 0.14}}, {"quantity": "desorption energy of what leaves", "definition": "The energy of the products apart less that of the path's end. It includes the surface's relaxation afterwards, and no barrier to it was searched for.", "eV": {"r²SCAN+rVV10": 0.22, "rev-vdW-DF2": 0.13, "RPBE": -0.19}, "zero_point_term_to_add_eV": {"r²SCAN+rVV10": -0.02}}], "rate_constants": {"about": "log₁₀ of rates in s⁻¹ over one saddle at one site, by harmonic transition-state theory. Each takes its method's energies, and r²SCAN+rVV10's quantum vibrations of the atoms that the zero-point terms cover, with those under 50 cm⁻¹ raised to that. The spread is that of the methods with dispersion. It isn't the whole error, since tunnelling, other paths, anharmonic motion and the other atoms' entropy are left out. None is given where a barrier is too low for the theory, or from a molecule that the method binds by under 3kT. They haven't been checked against measurements, and aren't rates of growth or etching.", "tables": [{"of": "From the surface before the step over the saddle.", "rates": [{"celsius": 100, "log10_per_second": {"r²SCAN+rVV10": 5.3, "rev-vdW-DF2": 6.5, "RPBE": 8.7}, "spread_in_decades": 1.2}, {"celsius": 200, "log10_per_second": {"r²SCAN+rVV10": 7.3, "rev-vdW-DF2": 8.2, "RPBE": 10.0}, "spread_in_decades": 0.9}, {"celsius": 300, "log10_per_second": {"r²SCAN+rVV10": 8.6, "rev-vdW-DF2": 9.4, "RPBE": 10.8}, "spread_in_decades": 0.8}, {"celsius": 400, "log10_per_second": {"r²SCAN+rVV10": 9.5, "rev-vdW-DF2": 10.2, "RPBE": 11.4}, "spread_in_decades": 0.7}]}, {"of": "Backwards from the path's end over the saddle. The molecule can desorb instead, so this doesn't rank gases by how readily they react.", "rates": [{"celsius": 100, "log10_per_second": {"r²SCAN+rVV10": 5.8, "rev-vdW-DF2": 5.6, "RPBE": null}, "spread_in_decades": 0.2}, {"celsius": 200, "log10_per_second": {"r²SCAN+rVV10": 7.1, "rev-vdW-DF2": null, "RPBE": null}}, {"celsius": 300, "log10_per_second": {"r²SCAN+rVV10": 8.0, "rev-vdW-DF2": null, "RPBE": null}}, {"celsius": 400, "log10_per_second": {"r²SCAN+rVV10": 8.6, "rev-vdW-DF2": null, "RPBE": null}}]}]}, "notes": ["The path was built on another form of the surface, to which the potential relaxed it. In DFT that lies 0.05 eV above the prepared one, whose place it takes as the reference.", "A separate search over sites and conformers found no product of this equation alone that lies more than 0.05 eV below this path's.", "In rev-vdW-DF2 the atoms' moments differ much from r²SCAN+rVV10's in the surface before the step, the saddle, the path's end and the surface after the step.", "In RPBE the atoms' moments differ much from r²SCAN+rVV10's in the surface before the step, the saddle, the path's end and the surface after the step."], "states": {"about": "All of these are r²SCAN+rVV10's, unless a key names another method. An atom's number is its place in the cell, and a bonded neighbour is any atom within about 1.3 times the sum of the covalent radii, which at a saddle can be a mere contact. Energies count from the surface before the step, with any arriving gas far away. An imaginary wavenumber is from DFT's curvature along a direction that the optimiser's model gave, so its size is a lower limit. Stiff vibrations are the harmonic ones above 1300 cm⁻¹, of the atoms around the reacting bonds alone. Atoms' moments are Hirshfeld's. Where a molecule has no bound empty level, its LUMO is a state of its box. A d band's centre is taken from 10 eV below the Fermi level to 5 eV above. The dipole is the whole cell's, and is positive where its positive end is on top.", "in_order": [{"state": "the surface before the step", "is": "a minimum", "energy_eV": 0.0, "lengths_Å": {"H66–C65": 2.84, "H66–Rh55": 1.86, "H66–Rh56": 1.84, "H66–Rh60": 1.83, "C65–Rh51": 2.93, "C65–Rh52": 2.3, "C65–Rh56": 2.12}, "stiff_vibrations_per_cm": [1454, 2427, 3008, 3078], "bonded_neighbours_Å": {"Rh51": "9 Rh at 2.61 to 2.74", "Rh52": "H67 1.89, C65 2.30, 9 Rh at 2.63 to 2.74", "Rh55": "H66 1.86, 9 Rh at 2.64 to 2.76", "Rh56": "H66 1.84, C65 2.12, 9 Rh at 2.63 to 2.76", "Rh60": "H66 1.83, 9 Rh at 2.66 to 2.75", "C65": "H69 1.09, H68 1.09, H67 1.15, Rh56 2.12, Rh52 2.30", "H66": "Rh60 1.83, Rh56 1.84, Rh55 1.86"}, "bader_charges_e": {"Rh51": -0.01, "Rh52": 0.04, "Rh55": 0.0, "Rh56": 0.13, "Rh60": 0.0, "C65": -0.25, "H66": -0.19}, "moments_muB": {"cell": 0.75, "Rh51": -0.45, "Rh52": -0.19, "Rh55": -0.41, "Rh56": -0.18, "Rh60": -0.38, "C65": 0.0, "H66": 0.0}, "work_function_eV": 4.91, "d_band_centres_from_the_fermi_level_eV": {"Rh51": -1.99, "Rh52": -2.16, "Rh55": -2.02, "Rh56": -2.15, "Rh60": -2.04}, "cell's_moment_by_method_muB": {"r²SCAN+rVV10": 0.8, "rev-vdW-DF2": 0.0, "RPBE": 0.0}, "dipole_e_Å": 0.18}, {"state": "the path's start", "is": "a minimum", "energy_eV": 0.0, "lengths_Å": {"H66–C65": 2.84, "H66–Rh55": 1.83, "H66–Rh56": 1.84, "H66–Rh60": 1.86, "C65–Rh51": 4.01, "C65–Rh52": 3.09, "C65–Rh56": 2.12}, "other_bonds_since_the_reactants": "Rh53–C65 and Rh53–H68 formed, and Rh52–H67 parted"}, {"state": "the saddle", "is": "a saddle", "energy_eV": 0.64, "lengths_Å": {"H66–C65": 1.56, "H66–Rh55": 2.22, "H66–Rh56": 1.63, "H66–Rh60": 2.24, "C65–Rh51": 3.58, "C65–Rh52": 3.57, "C65–Rh56": 2.18}, "angles_deg": {"Rh55–H66–C65": 143, "Rh56–H66–C65": 86, "Rh60–H66–C65": 141, "Rh51–C65–H66": 64, "Rh52–C65–H66": 93, "Rh56–C65–H66": 48}, "imaginary_wavenumber_per_cm": 954, "stiff_vibrations_per_cm": [1407, 1439, 1796, 3017, 3099, 3135], "bonded_neighbours_Å": {"Rh51": "9 Rh at 2.64 to 2.70", "Rh52": "9 Rh at 2.64 to 2.70", "Rh55": "9 Rh at 2.64 to 2.72", "Rh56": "H66 1.63, C65 2.18, 9 Rh at 2.69 to 2.78", "Rh60": "9 Rh at 2.64 to 2.72", "C65": "H67 1.09, H68 1.09, H69 1.09, Rh56 2.18", "H66": "Rh56 1.63"}, "bader_charges_e": {"Rh51": -0.05, "Rh52": -0.06, "Rh55": -0.03, "Rh56": 0.06, "Rh60": -0.03, "C65": -0.16, "H66": 0.02}, "moments_muB": {"cell": 0.8, "Rh51": -0.44, "Rh52": -0.42, "Rh55": -0.42, "Rh56": -0.12, "Rh60": -0.42, "C65": 0.0, "H66": 0.0}, "work_function_eV": 4.85, "dipole_e_Å": 0.21, "other_bonds_since_the_reactants": "Rh52–H67 parted"}, {"state": "the path's end", "is": "a minimum", "energy_eV": 0.03, "lengths_Å": {"H66–C65": 1.1, "H66–Rh55": 3.47, "H66–Rh56": 2.4, "H66–Rh60": 3.49, "C65–Rh51": 4.16, "C65–Rh52": 3.81, "C65–Rh56": 3.18}, "stiff_vibrations_per_cm": [1305, 1315, 1518, 1537, 2933, 3059, 3131, 3134], "bonded_neighbours_Å": {"Rh51": "9 Rh at 2.65 to 2.68", "Rh52": "9 Rh at 2.65 to 2.69", "Rh55": "9 Rh at 2.65 to 2.68", "Rh56": "9 Rh at 2.67 to 2.69", "Rh60": "9 Rh at 2.65 to 2.68", "C65": "H67 1.09, H68 1.09, H69 1.09, H66 1.10", "H66": "C65 1.10"}, "bader_charges_e": {"Rh51": -0.05, "Rh52": -0.05, "Rh55": -0.06, "Rh56": -0.02, "Rh60": -0.06, "C65": -0.01, "H66": -0.02}, "moments_muB": {"cell": 0.5, "Rh51": -0.46, "Rh52": -0.46, "Rh55": -0.46, "Rh56": -0.44, "Rh60": -0.46, "C65": -0.01, "H66": 0.0}, "work_function_eV": 4.98, "dipole_e_Å": 0.13, "other_bonds_since_the_reactants": "Rh52–H67 parted"}, {"state": "the surface after the step", "is": "a minimum", "bonded_neighbours_Å": {"Rh51": "9 Rh at 2.66 to 2.68", "Rh52": "9 Rh at 2.66 to 2.68", "Rh55": "9 Rh at 2.66 to 2.68", "Rh56": "9 Rh at 2.66 to 2.68", "Rh60": "9 Rh at 2.66 to 2.68"}, "bader_charges_e": {"Rh51": -0.05, "Rh52": -0.05, "Rh55": -0.05, "Rh56": -0.05, "Rh60": -0.05}, "moments_muB": {"cell": 0.5, "Rh51": -0.46, "Rh52": -0.46, "Rh55": -0.46, "Rh56": -0.46, "Rh60": -0.46}, "work_function_eV": 5.22, "cell's_moment_by_method_muB": {"r²SCAN+rVV10": 0.5, "rev-vdW-DF2": 0.0, "RPBE": 0.0}, "dipole_e_Å": 0.01}, {"state": "the leaving gas", "is": "a molecule of CH₄", "lengths_Å": {"H66–C65": 1.09}, "bonded_neighbours_Å": {"C65": "H69 1.09, H68 1.09, H66 1.09, H67 1.09", "H66": "C65 1.09"}, "bader_charges_e": {"C65": 0.02, "H66": -0.01}, "homo_lumo_gap_eV": {"r²SCAN+rVV10": 9.74}}]}, "structures": {"about": "Positions in Å of the reacting groups and the atoms that hold them, with the vacuum along +z. The slab is periodic in its plane, so two bonded atoms may be printed a cell apart. The minima and saddles are r²SCAN+rVV10's.", "the path's start": "Rh51 2.66 1.54 12.50; Rh52 1.30 3.85 12.49; Rh53 2.66 6.19 12.56; Rh55 5.35 1.53 12.52; Rh56 3.98 3.91 12.62; Rh60 6.73 3.88 12.52; C65 3.46 5.00 14.36; H66 5.36 3.08 13.50; H67 2.88 4.29 14.95; H68 2.82 5.96 14.42; H69 4.38 5.27 14.88", "the saddle": "Rh51 2.67 1.53 12.49; Rh52 1.32 3.87 12.49; Rh53 2.67 6.20 12.49; Rh55 5.37 1.52 12.51; Rh56 4.01 3.87 12.66; Rh60 6.72 3.87 12.50; C65 4.00 3.87 14.84; H66 5.01 3.28 13.81; H67 3.08 3.32 15.05; H68 3.90 4.94 15.02; H69 4.79 3.48 15.49", "the path's end": "Rh51 2.68 1.54 12.50; Rh52 1.33 3.86 12.50; Rh53 2.68 6.19 12.50; Rh55 5.36 1.54 12.50; Rh56 4.02 3.87 12.52; Rh60 6.70 3.87 12.50; C65 3.47 4.16 15.64; H66 4.18 3.74 14.91; H67 2.50 3.67 15.53; H68 3.37 5.23 15.47; H69 3.87 3.98 16.63"}, "notes_on_the_results": {"doubts": ["In r²SCAN+rVV10 this slab is slightly lower with weak magnetic moments, which are probably an artefact of the functional."]}, "run_times": ["search for the lowest product with the learned potential PET-MAD and D3(BJ), 2 runs (69 atoms): 145 to 269 s each on 16 vCPUs (AMD EPYC).", "first guesses at the step's saddles with the learned potential PET-MAD and D3(BJ), 2 runs (69 atoms): 185 to 350 s each on 16 vCPUs (AMD EPYC).", "relaxations with a learned potential, and not DFT, 2 runs (64 to 69 atoms): 5 to 37 s each on one shared H100.", "checks of the proposed structures with the learned potential PET-MAD and D3(BJ), 3 runs (69 atoms): 22 to 85 s each on 8 vCPUs (AMD EPYC).", "r²SCAN+rVV10 relaxation in our DFT code, with the learned potential PET-MAD choosing the steps, 11 runs (64 to 69 atoms): 109 to 3,877 s each on 16 vCPUs (AMD EPYC, Intel Xeon).", "r²SCAN+rVV10 single point in our DFT code, with a search for lower electronic states, 14 runs (64 to 69 atoms): 333 to 1,765 s each on 16 vCPUs (AMD EPYC, Intel Xeon).", "r²SCAN+rVV10 relaxation of a molecule in our DFT code, with the learned potential PET-MAD choosing the steps, 2 runs (5 atoms): 12 to 16 s each on 8 vCPUs (AMD EPYC).", "r²SCAN+rVV10 single point of a molecule in our DFT code, with a search for lower electronic states, 2 runs (5 atoms): 13 to 22 s each on 8 vCPUs (AMD EPYC, Intel Xeon).", "search for the step's paths with the learned potential PET-MAD and D3(BJ) (69 atoms): 931 s on 16 vCPUs (AMD EPYC).", "searches for saddles and their ends with a learned potential, and not DFT, 3 runs (69 atoms): 1 to 23 s each on one shared H100.", "turning groups about their bonds, with no energies: 3 s on 4 vCPUs (AMD EPYC).", "r²SCAN+rVV10 search for saddles and their ends in our DFT code, with the learned potential PET-MAD choosing the steps (69 atoms): 3,949 s on 16 vCPUs (AMD EPYC).", "rev-vdW-DF2 single point of a molecule in our DFT code, with a search for lower electronic states (5 atoms): 10 s on 8 vCPUs (AMD EPYC).", "RPBE single point of a molecule in our DFT code, with a search for lower electronic states (5 atoms): 13 s on 8 vCPUs (Intel Xeon).", "rev-vdW-DF2 single point in our DFT code, with a search for lower electronic states (69 atoms): 256 s on 16 vCPUs (Intel Xeon).", "RPBE single point in our DFT code, with a search for lower electronic states (69 atoms): 328 s on 16 vCPUs (Intel Xeon).", "rev-vdW-DF2 single points on 3 structures in our DFT code, with a search for lower electronic states (69 atoms): 714 s on 16 vCPUs (Intel Xeon).", "RPBE single points on 3 structures in our DFT code, with a search for lower electronic states (69 atoms): 838 s on 16 vCPUs (Intel Xeon).", "r²SCAN+rVV10 force constants by finite differences in our DFT code, 4 runs (64 to 69 atoms): 2,264 to 7,542 s each on 16 vCPUs (AMD EPYC, Intel Xeon).", "r²SCAN+rVV10 force constants by finite differences in our DFT code (5 atoms): 53 s on 8 vCPUs (AMD EPYC)."]}